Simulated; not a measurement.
{"formula": "Sr8ON4", "space_group": "F-43m", "property": "refractive index and optical absorption", "method": {"name": "r²SCAN+rVV10 by independent particles, moved to HSE06's gap, without excitons, local fields, phonons or spin–orbit coupling", "program": "dft", "known_error": "In our tests on 54 crystals with direct gaps over 1.2 eV, it missed the refractive index measured below the gap by 3% on average, while Abbe numbers were about a quarter too high, and absorption near the edge was often only half the measured."}, "caution": "Some of these results are doubtful; see the notes after them.", "structure": {"cell": {"a": 10.899}, "sites": [["Sr", "16e", 0.1337, 0.1337, 0.1337], ["Sr", "16e", 0.6107, 0.6107, 0.6107], ["O", "4a", 0, 0, 0], ["N", "16e", 0.377, 0.377, 0.377]], "relaxed_in": "r²SCAN+rVV10", "starting_structure": "a calculated one from the Alexandria database"}, "values": {"refractive_index_at_long_wavelengths": 2.97, "electronic_permittivity": 8.82, "refractive_index_at_589_nm": 2.6, "abbe_number": null, "onset_of_direct_absorption_at_1_per_μm_eV": 1.03, "onset_above_band_gap_eV": 0.18, "onset_of_direct_absorption_at_10_per_μm_eV": 1.08, "direct_absorption_at_589_nm_per_μm": 4.4, "efficiency_of_an_ideal_solar_cell_0.5_μm_thick_by_direct_absorption_percent": 23.3}, "ground_state": {"method": "r²SCAN+rVV10", "program": "dft", "energy_above_hull_meV_per_atom": 62, "magnetic_order": "none"}, "notes_on_the_results": {"notes": ["Every transition is moved up by 0.27 eV, which makes the least direct gap 1.03 eV, as in HSE06. The band gap in HSE06 is 0.85 eV, and without phonons nothing is absorbed between the two.", "The transition across r²SCAN+rVV10's least direct gap, at L, is weak: its Kane energy 2|p|²/m is 0.69 eV, as a mean over polarisations. No transition at that point up to 3.0 eV higher has a mean Kane energy of 1 eV. But absorption is strong just above that gap, so the transition across the least direct gap doesn't describe the edge.", "Up to 8 eV, the mean ε₂, smoothed by 0.1 eV, has 5 peaks, of which the lowest in energy and the most prominent are 16 at 1.2 eV, 7.1 at 3.0 eV, 5.0 at 4.6 eV and 3.7 at 5.5 eV.", "Light of 589 nm lies above the direct gap, so the index there is the real part of a complex one, which we haven't tested and which can change fast with the wavelength. The index rises by 1.0086 from 656 to 486 nm, for an Abbe number of 1.6, which doesn't count, since the crystal absorbs at or near those wavelengths.", "Sunlight (AM1.5G) offers 52.3 mA/cm² above the band gap of 0.85 eV, of which a film 500 nm thick on a mirror, with no reflection at its front, absorbs 45.1 by direct transitions. With only the radiative loss of a perfect absorber with that gap, a film's efficiency would be 23.3%.", "The onsets share the error of HSE06's gap. In our tests on 27 semiconductors to which it gave under 1 eV, HSE06 missed the measured gap by 0.2 eV on average.", "The remaining notes are on the crystal's structure and ground state.", "At its size, the gap in r²SCAN+rVV10 is typically 20 to 40% too narrow, by our tests, and can be under half the real one."]}, "run_times": {"this_property": ["HSE06 single point with band energies (13 atoms, 4×4×4 k-mesh, bands at 1 k-point): 21 s on 16 vCPUs (AMD EPYC).", "r²SCAN+rVV10 single point with independent-particle optics (13 atoms, 5×5×5 k-mesh, 153 bands, k·p interpolation between the k-points): 38 s on 4 vCPUs (AMD EPYC).", "r²SCAN+rVV10 single point with independent-particle optics (13 atoms, 5×5×5 k-mesh, 1 k-point for the optics, 60 empty bands): 23 s on 4 vCPUs (AMD EPYC).", "Together these used 9.7 vCPU-minutes."]}}